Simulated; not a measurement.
{"step": "the O vacancy + H₂ → 2 H on its cations", "site": "a vacancy of O", "place": "3.1 Å into the amorphous HfO₂ from interface 1, monolayer MoS₂ under amorphous HfO₂", "stack": "amorphous HfO₂ on monolayer MoS₂", "series": ["the reactions of one O vacancy (at O166, a vacancy of O) in a stack of amorphous HfO₂ on monolayer MoS₂, by the reagent", "the step the O vacancy + H₂ → 2 H on its cations, at the O vacancy of amorphous HfO₂ in a stack of amorphous HfO₂ on monolayer MoS₂, by its depth at interface 1, monolayer MoS₂ under amorphous HfO₂", "the O vacancy + H₂ → 2 H on its cations, at the vacancy that O166 leaves in a stack of amorphous HfO₂ on monolayer MoS₂, and in stacks of the same bonding, by the sheet's metal"], "model": "The clean cell has 198 atoms and is 12.7 × 11.0 Å in the plane. It repeats 6 Å of monolayer MoS₂ and 13 Å of amorphous HfO₂, with no vacuum. The periodic stack alternates unstrained monolayer MoS₂ with amorphous HfO₂, whose outermost O atoms are 11 Å apart, across van der Waals gaps. One S atom has a weak bond of 2.9 Å to an exposed Hf. The oxide's faces have 2.9 hydroxyl groups per nm². The oxide was melted and quenched alone, between flat walls, on the learned potential NEP89, and then annealed on the learned potential PET-MAD, while a restraint kept the film from polarising along the normal. This one was chosen from 8 that r²SCAN+rVV10 relaxed, by their energies, gaps, built-in fields and odd coordinations. r²SCAN+rVV10 aged it by keeping whichever of 252 local disturbances lowered it without ordering the glass further, and relaxed its atoms and its period. It is one model of many possible local structures.", "method": "Plane-wave PAW DFT in our DFT code, with waves that fade out about a cutoff of 510 eV and end at 561, the one k-point (¼, ¼, ¼) and 0.01 eV of Gaussian smearing. A model of springs sketched routes for this step, with its possible partners and the sides from which they meet. A learned potential followed those, and proposed 2 routes. The meta-GGA r²SCAN took a single point at each one's top, and relaxed the ends of each, with all atoms free in a fixed lattice. It ran a climbing-image nudged elastic band of five inner images on 2 of them, and the one with about the lowest top is given, with a preference for the named bonds and for low ends. The values in the screened hybrid HSE06, the double range-separated hybrid HISS and the GGA RPBE are single points on r²SCAN's structures. In this stack r²SCAN has rVV10 and HSE06 has D3(BJ), and the others have no dispersion. The periodic images of each stage's fitted dipole are removed by this study's own model of layered dielectrics. In the model that corrects for periodic images, the sheet has its bulk crystal's permittivities over one layer's spacing, and a further 0.6 Å of vacuum, with smoothed edges, parts it from the insulator on each side. That width was fitted to the far atoms' potentials in 58 charged states of such stacks with glasses, and in five with h-BN. Every functional's start, top and end were solved with a search for lower electronic states. This is one step at one site of one model, and another mechanism can be lower. The energies have no vibrations, tunnelling or temperature.", "known_errors": "Against 10 measured activation energies of H₂'s reaction with dangling bonds and of the H's loss, with zero-point terms, HSE06 was 0.35 eV off on average (16% of their size). That missed our marks, but beat predicting no change between like cases. The others' mean misses were: HISS 0.36 eV (17%), r²SCAN 0.39 eV (18%). At the Si and Ge of a channel, its barriers counted from H₂ in the gas were on average 0.33 eV too low (21%), and its energies to free an H atom 0.48 eV too high (18%). Some of the measured barriers count from H₂ dissolved in the oxide, which could move that first error by 0.1 eV (6%) either way. Those are all in Si, SiGe, SiC or SiO₂, and no other material's, passivant's or step's energy was checked. In 162 cases drawn at random, a wider search from another seed found a top over 0.1 eV lower in r²SCAN for 11, by up to 1.05 eV (65% of its barrier). In 124 cases, VASP's r²SCAN barrier on the same structures differed by 0.01 eV on average (0.9%).", "notes": ["In r²SCAN the start reacted as it relaxed, so it was relaxed again with Hf75–H199, Hf83–H200 and Hf69–H199 held apart, at about a learned potential's distance. It is no minimum, and energies that count from it depend on that distance.", "In r²SCAN the start's H₂ is stretched, so it is bound to the site and not free.", "In r²SCAN the program warned that the band's barrier is doubtful.", "In r²SCAN no point of the path is higher than its start, which stands for the top.", "The hybrids' values are single points on r²SCAN's path.", "In HSE06, HISS, r²SCAN and RPBE the start has an electron in the stack's own bands, or on atoms further from the site. Its energy then may depend on this thin cell, so no barrier or reaction energy uses it.", "In HSE06, HISS, r²SCAN and RPBE the top has an electron in the stack's own bands, or on atoms further from the site. Its energy then may depend on this thin cell, so no barrier or reaction energy uses it."], "conventions": "The reaction energy is the end's less the start's. Each is this route's own local minimum, with the reactants or the products side by side, and their lowest form can lie well under it. Atoms keep their numbers in the clean stack, but for added ones and the site's own H, which follow those, and z runs across the layers. Each near atom is given in one periodic image, so a bond may cross the cell's edge. An IAO charge is an atom's charge in our DFT code's intrinsic atomic orbitals.", "bonds_in_r²SCAN": {"broken": ["H199–H200"], "formed": ["Hf69–H199", "Hf83–H199"]}, "paths": {"r²SCAN": {"note": "These energies are of the electronic state that the band followed. With the atoms unmoved, the search for lower states lowered the start by 0.42 eV and the top by 0.42 eV. Only the start, top and end were searched.", "distance_along_it_angstrom": [0.0, 0.66, 1.34, 1.94, 2.64, 3.63, 3.84], "uncorrected_energy_eV": [0.0], "lengths_angstrom": {"Hf69–H199": [2.5, 2.86, 2.42, 2.04, 1.96, 2.03, 2.03], "Hf75–H199": [2.13, 2.35, 2.04, 1.94, 1.95, 1.99, 1.99], "Hf83–H199": [3.23, 3.01, 2.91, 3.03, 2.71, 2.05, 2.04], "Hf83–H200": [2.45, 2.29, 2.07, 1.89, 1.93, 1.94, 1.94], "H199–H200": [0.81, 0.81, 1.01, 1.62, 1.99, 1.93, 1.93]}}}, "hydrogen's_vibrations_in_r²SCAN": {"moving_atoms_with_all_others_held": ["H199", "H200"], "harmonic_modes_per_cm": {"start": [359, 581, 756, 884, 1344, 3067], "top": [359, 581, 756, 884, 1344, 3067], "end": [656, 945, 1212, 1432, 1535, 1591]}, "zero_point_energy_to_add_eV": {"barrier": {"H": 0.0, "D": 0.0}, "reverse_barrier": {"H": -0.024, "D": -0.017}, "reaction_energy": {"H": 0.024, "D": 0.017}}}, "electrons_in_HSE06": {"gap of monolayer MoS₂, eV": 2.12, "start": {"iao_charges": {"H199": 0.05, "H200": -0.05, "Hf75": 1.28, "Hf83": 1.4, "Hf69": 1.53}, "hirshfeld_spins": {"Hf83": 0.29, "Hf75": 0.27, "Mo29": 0.2, "H199": 0.09}}, "top": {"iao_charges": {"H199": 0.05, "H200": -0.05, "Hf75": 1.28, "Hf83": 1.4, "Hf69": 1.53}, "hirshfeld_spins": {"Hf83": 0.29, "Hf75": 0.27, "Mo29": 0.2, "H199": 0.09}}, "end": {"iao_charges": {"H199": -0.24, "H200": -0.29, "Hf75": 1.34, "Hf83": 1.43, "Hf69": 1.48}, "localised orbitals over the valence edge of monolayer MoS₂": [{"eV": -0.36, "spin": "both", "filling": 1.0, "largest_shares": {"H200": 0.14, "H199": 0.08, "O160": 0.06, "O132": 0.03}}]}}, "ends_in_r²SCAN": {"start": [{"atom": "H199", "bonds_angstrom": {"H200": 0.814}}, {"atom": "H200", "bonds_angstrom": {"H199": 0.814, "Hf75": 2.06, "Hf83": 2.452}, "bond_angles_degrees": [83.4, 108.1, 161.6]}, {"atom": "Hf75", "bonds_angstrom": {"O128": 1.963, "O160": 2.014, "O139": 2.05, "H200": 2.06, "O143": 2.105, "O95": 2.233}}, {"atom": "Hf83", "bonds_angstrom": {"O145": 1.96, "O153": 2.015, "O108": 2.041, "O148": 2.12, "O129": 2.211, "H200": 2.452}}, {"atom": "Hf69", "bonds_angstrom": {"O160": 1.943, "O129": 2.019, "O124": 2.063, "O178": 2.109, "O190": 2.155}}], "end": [{"atom": "H199", "bonds_angstrom": {"Hf75": 1.99, "Hf69": 2.031, "Hf83": 2.041}, "bond_angles_degrees": [104.5, 111.0, 116.3]}, {"atom": "H200", "bonds_angstrom": {"Hf83": 1.942, "Hf75": 1.993}, "bond_angles_degrees": [115.2]}, {"atom": "Hf75", "bonds_angstrom": {"O128": 1.959, "H199": 1.99, "H200": 1.993, "O160": 2.066, "O143": 2.127, "O139": 2.128, "O95": 2.217}}, {"atom": "Hf83", "bonds_angstrom": {"H200": 1.942, "H199": 2.041, "O108": 2.08, "O148": 2.084, "O145": 2.09, "O153": 2.153, "O129": 2.154}}, {"atom": "Hf69", "bonds_angstrom": {"O160": 1.957, "H199": 2.031, "O129": 2.051, "O124": 2.116, "O178": 2.154, "O190": 2.157}}]}, "near_atoms_in_r²SCAN_angstrom": {"start": {"H200": [0.0, 0.0, 0.0], "H199": [0.05, -0.09, -0.81], "Hf75": [0.31, 1.99, -0.44], "O148": [-0.32, -2.02, 1.34], "Hf83": [0.36, -0.32, 2.4], "O127": [-1.57, -1.19, -1.63], "O128": [-1.39, 1.66, -1.37], "O190": [1.18, -2.1, -1.0], "O160": [1.76, 1.16, -1.55], "O129": [2.23, -0.61, 1.26], "Hf69": [2.52, -0.44, -0.74], "Hf89": [-0.8, -2.62, -0.59], "O126": [-3.01, -0.14, 0.5], "Hf70": [-2.79, 0.33, -1.42], "O95": [2.17, 2.32, 0.75], "O143": [-0.21, 3.4, 1.04], "O153": [-1.43, -0.12, 3.3], "O108": [1.03, 1.43, 3.22], "O132": [-2.35, 2.33, 1.72], "Hf56": [-3.16, 0.69, 2.39], "O139": [0.8, 3.81, -1.24], "O145": [1.28, -1.63, 3.53], "O178": [3.63, -2.18, -1.18], "Hf63": [2.49, -3.68, -0.32], "O124": [4.5, 0.14, -0.77], "Hf86": [3.25, -1.65, 2.82], "Hf77": [2.84, 3.8, -0.61], "Hf74": [-0.67, 4.94, -0.31], "Hf73": [5.3, -1.76, -0.15]}, "top, those over 0.1 Å from the start": {}, "end, those over 0.1 Å from the start": {"H200": [-0.65, 1.06, 1.18], "H199": [0.6, 0.04, 0.12], "Hf75": [0.25, 1.94, -0.37], "Hf83": [0.42, -0.25, 2.13], "O129": [2.38, -0.67, 1.33], "Hf69": [2.42, -0.36, -0.7], "O132": [-2.41, 2.42, 1.77], "Hf73": [5.23, -1.69, -0.08]}}, "other_routes_in_r²SCAN": ["Its top lies 0.30 eV under the given one's, and in it O132–H199 also breaks and H199–H200 doesn't change as named."], "run_times": ["r²SCAN relaxation in our DFT code (198 atoms): 98 s on 16 vCPUs (AMD EPYC).", "r²SCAN single point with a search for lower states in our DFT code, 4 runs (197 to 199 atoms): 454 to 5,978 s each on 16 vCPUs (AMD EPYC, Intel Xeon).", "sketches of the reaction's routes from a model of springs: 3 s on 2 vCPUs (AMD EPYC).", "searches for saddles and their ends with a learned potential, and not DFT (199 atoms): 17 s on one shared H100.", "r²SCAN single point in our DFT code, 2 runs (199 atoms): 117 to 268 s each on 16 vCPUs (AMD EPYC 9755, Intel Xeon).", "r²SCAN relaxation of a reaction's end in our DFT code, 6 runs (197 to 199 atoms): 209 to 1,930 s each on 16 vCPUs (AMD EPYC, Intel Xeon, Intel Xeon 6975P-C).", "r²SCAN elastic band in our DFT code, 2 runs (199 atoms): 1,221 to 2,591 s each on 16 vCPUs (AMD EPYC).", "HSE06 single point with a search for lower states in our DFT code, 4 runs (197 to 199 atoms): 1,496 to 4,849 s each on 32 vCPUs (AMD EPYC).", "HISS single point with a search for lower states in our DFT code, 4 runs (197 to 199 atoms): 2,350 to 6,710 s each on 32 vCPUs (AMD EPYC, Intel Xeon).", "RPBE single point with a search for lower states in our DFT code, 4 runs (197 to 199 atoms): 121 to 2,507 s each on 16 vCPUs (AMD EPYC, Intel Xeon).", "r²SCAN displacements of hydrogen in our DFT code, 2 runs (199 atoms): 460 to 689 s each on 16 vCPUs (AMD EPYC)."]}